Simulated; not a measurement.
{"formula": "LaY2S3", "space_group": "P-3m1", "property": "plasma frequency and Fermi velocity", "method": {"name": "r²SCAN", "program": "The DFT code and BoltzTraP2 26.3.1", "known_error": "In our tests on 28 metals, its plasma frequencies missed the measured ones by 13% in the median and were mostly too high, most of all in the magnets Fe and FeSn, at 1.7 and 2.6 times the measured."}, "notes": ["BoltzTraP2 interpolated the bands from 3297 irreducible k-points. The sums over the Fermi surface are at 300 K, without spin–orbit coupling. The plasma frequency is Drude's, unscreened. All electrons are taken to have one mean free path λ, which isn't calculated. Correlations that make electrons heavier are left out."], "values": {"plasma_frequency_eV": 5.65, "rms_fermi_velocity_1e5_m_per_s": 7.55, "resistivity_times_mean_free_path_1e-16_ohm_m2": 12.5, "lowest_plasma_frequency_eV": 5.53, "highest_plasma_frequency_eV": 5.89, "resistivity_times_mean_free_path_along_best_axis_1e-16_ohm_m2": 11.7, "resistivity_times_mean_free_path_along_worst_axis_1e-16_ohm_m2": 13.0}, "structure": {"cell": {"a": 3.961, "c": 9.943}, "sites": [["La", "1a", 0, 0, 0], ["Y", "2d", "1/3", "2/3", 0.3375], ["S", "1b", 0, 0, 0.5], ["S", "2d", "1/3", "2/3", 0.8146]], "relaxed_in": "r²SCAN", "starting_structure": "a calculated one from the Open Quantum Materials Database"}, "ground_state": {"method": "r²SCAN", "program": "dft", "energy_above_hull_meV_per_atom": 0, "magnetic_order": "none"}, "notes_on_the_results": {"notes": ["The plasma frequency is 5.53 eV in the ab plane and 5.89 along c, with a root mean square of 5.65. On their own k-mesh, these sums have 0.48 states per eV and atom at the Fermi level.", "The resistivity times λ is 13.0 × 10⁻¹⁶ Ω m² in the ab plane and 11.7 along c, with a harmonic mean of 12.5."]}, "run_times": {"this_property": ["r²SCAN single point with band energies, 2 runs (6 atoms, 400 k-points): 15 s (bands at 69 k-points) and 16 s (bands at 204 k-points) on 4 vCPUs (AMD EPYC).", "r²SCAN single point with band energies, 8 runs (6 atoms, 400 k-points): from 9 s (bands at 449 k-points) to 19 s (bands at 1,648 k-points) on 16 vCPUs, summing to 1.8 min.", "BoltzTraP2, band interpolation and Boltzmann transport, 4 runs (6 atoms): from 8 s (4 bands, 69 irreducible k-points) to 13 s (5 bands, 1,103 irreducible k-points) on 4 vCPUs (AMD EPYC), summing to 39 s.", "BoltzTraP2, band interpolation and Boltzmann transport (6 atoms, 5 bands, 3,297 irreducible k-points): 85 s on 32 vCPUs (AMD EPYC).", "Together these used 79 vCPU-minutes."]}}